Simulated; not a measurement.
{"formula": "AgInS2", "space_group": "R-3m", "property": "point defect", "of": {"defect": "Mg on In's site"}, "method": {"name": "r²SCAN supercell at one k-point, searched from several starting structures in PBEsol, corrected for its size, and set against HSE06's band edges", "program": "VASP 6.6.1, with our DFT code for the band edges and the permittivity, and pydefect 0.10.1 for the correction", "known_error": "Twenty-four acceptors' levels were 0.26 eV from measured ones on average, and mostly too deep; formation energies were 0.5 eV off for Schottky and Frenkel pairs, nearly all in halides, and a like calculation of neutral oxygen vacancies was 0.8 eV off."}, "notes": ["Only the nearest neighbours are listed, so longer bonds may be left out.", "The remaining notes are on the crystal's structure and ground state.", "The measured crystal that matches it was made under high pressure, and may be only metastable at normal pressure.", "A real form can lie above another if it is made at high pressure or temperature. DFT can also misrank two forms, as r²SCAN puts rutile above anatase, and hcp Co above bcc.", "r²SCAN puts Cu's and Ag's filled d levels too high, so such a compound's gap is typically 0.6 to 1.1 eV too narrow, and can close."], "caution": "Some of these results are doubtful; see the notes after them.", "structure": {"cell": {"a": 3.787, "c": 19.266}, "sites": [["Ag", "3a", 0, 0, 0], ["In", "3b", 0, 0, 0.5], ["S", "6c", 0, 0, 0.2442]], "relaxed_in": "r²SCAN", "starting_structure": "a calculated one from the Materials Project"}, "values": {"host_band_gap_eV": 0.91, "stable_charges": [0, -1], "further_charges_may_be_stable": true, "transition_levels": [{"charges": "0/-1", "above_valence_band_eV": null, "below_conduction_band_eV": null}], "formation_energy_with_fermi_level_at_valence_band_top_eV": {"+1": 1.33, "0": null, "-1": 0.93}, "formation_energy_with_fermi_level_in_mid_gap_eV": 0.47, "growth_for_these_energies": {"favours_the_defect": "most", "chemical_potentials_from_elements_at_0_K_eV": {"Mg": -3.32, "In": -1.94}, "in_equilibrium_with": ["the phases into which the crystal would decompose, in its place", "solid Ag₂S from the Materials Project", "solid AgS₂ (structure by analogy)", "solid MgS from the Materials Project"]}}, "ground_state": {"method": "r²SCAN", "program": "our DFT code", "energy_above_hull_meV_per_atom": 44, "magnetic_order": "none"}, "notes_on_the_results": {"notes": ["Charges from +1 to −1 were calculated, in a supercell of 48 atoms whose images lie 10.2 Å apart. There, at one mean-value k-point, away from Γ, VASP relaxed seven defect structures with PBEsol, and then, with r²SCAN, the best at each charge that the defect held. A relaxation stops, often at its first step in the second functional, once it is predicted to gain under 4 meV more in the first or 8 meV in the second, and that gain is counted. One that runs out of steps may have up to 50 meV left. The size correction (after Kumagai and Oba) uses a static permittivity of 17 to 28 by axis. Across a direct gap of only 0.43 eV that permittivity may be too large, and so the correction too small.", "Aligned by the mean electrostatic potential, HSE06's valence-band top lies 0.45 eV below r²SCAN's, and its conduction-band bottom 0.07 eV above r²SCAN's, whose gap is 0.38 eV with the supercell's settings. Unless it is said below, a deep level stays put while those edges move, so its depth changes by that edge's shift.", "The level (0/−1) isn't settled: at a charge of 0, not every starting structure settled in the search for a distortion that traps its hole. It isn't known whether the defect can turn positive.", "At a charge of −1, it has 6 S at 2.64 Å, where In had 6 S at 2.65 Å.", "At a charge of +1 it or the atoms near it can rearrange, but the best such structure that was found misses being stable by 0.42 eV where it comes nearest: it has 6 S at 2.45 to 2.91 Å, where In had 6 S at 2.65 Å, and lies 0.5 Å off the site, and 2 S atoms have moved 0.7 Å towards the defect's site.", "These energies put the crystal 13 meV per atom above its competing phases of other formulas, which is within the functional's error, so it is taken as level with them, which narrows the chemical potentials' range or fixes them.", "These further numbers aren't settled. With a calculated band mass of 0.92 free-electron masses, a hydrogen-like model would bind the hole at a charge of 0 by roughly 0.022 eV.", "These numbers aren't settled, and are only for information. With the Fermi level at the valence-band top, the formation energy came out at 0.91 eV or less at a charge of 0. A bound isn't a run's energy, but that of the next charge with a weakly bound carrier added.", "The remaining notes are on the crystal's structure and ground state.", "The crystal lies 44 meV per atom above another structure of this formula, a measured one (COD 1509402) in space group I-42d."]}, "run_times": {"this_property": ["Our DFT code, r²SCAN single point (4 atoms, 108 k-points): 2 s on 4 vCPUs (AMD EPYC).", "Our DFT code, HSE06 single point with band energies (4 atoms, 196 k-points, bands at 2 k-points): 20 s on 16 vCPUs (AMD EPYC).", "Our DFT code, HSE06 single point (4 atoms, 196 k-points): 10 s on 16 vCPUs (AMD EPYC).", "Our DFT code, r²SCAN single point with band energies (4 atoms, 256 k-points, bands at 4 k-points): 3 s on 4 vCPUs (AMD EPYC).", "Our DFT code, r²SCAN DFPT Γ-point phonons, permittivity and Born charges with their ground state (4 atoms, 500 k-points, 2,916-point k-mesh for the density and further k-points of its own for the field's response): 32 s on 16 vCPUs (AMD EPYC).", "pydefect, finite-size charge corrections, 6 runs: 2 to 3 s each on 4 vCPUs, summing to 14 s.", "Its runs, timed or not, include those on the perfect crystal, and any on an element, but not those behind its hull of competing phases."]}}